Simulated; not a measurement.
{"formula": "B", "space_group": "R-3m", "property": "point defect", "of": {"defect": "C on B's site", "site": ["B", "18h", 0.1185, 0.8815, 0.3914]}, "method": {"name": "HSE06 supercell at one k-point, with the atoms held where r²SCAN left them after a search in PBEsol, and corrected for its size", "program": "VASP 6.6.1, with our DFT code for the band gap and the permittivities, and pydefect 0.10.1 for the correction", "known_error": "Twenty donors' levels were 0.13 eV from measured ones on average, but the eight deeper than 0.1 eV were 0.3 off and the worst 1.2."}, "notes": ["Only the nearest neighbours are listed, so longer bonds may be left out.", "The remaining notes are on the crystal's structure and ground state.", "The gap in r²SCAN is typically 20 to 30% too narrow, by our tests."], "caution": "Some of these results are doubtful; see the notes after them.", "values": {"host_band_gap_eV": 2.1, "stable_charges": [1, 0], "further_charges_may_be_stable": true, "transition_levels": [{"charges": "+1/0", "above_valence_band_eV": null, "below_conduction_band_eV": null}]}, "structure": {"cell": {"a": 4.899, "c": 12.514}, "sites": [["B", "18h", 0.1185, 0.8815, 0.3914], ["B", "18h", 0.1371, 0.8629, 0.1424]], "relaxed_in": "r²SCAN", "starting_structure": "a measured one from the Crystallography Open Database"}, "ground_state": {"method": "r²SCAN", "program": "our DFT code", "energy_above_hull_meV_per_atom": 0, "magnetic_order": "none"}, "notes_on_the_results": {"notes": ["Charges from +1 to −1 were calculated, in a supercell of 96 atoms whose images lie 9.8 Å apart. There, at one mean-value k-point, away from Γ, VASP relaxed ten defect structures with PBEsol, and then, with r²SCAN, the best at each charge that the defect held. A relaxation stops, often at its first step in the second functional, once it is predicted to gain under 4 meV more in the first or 8 meV in the second, and that gain is counted. One that runs out of steps may have up to 50 meV left. The size correction (after Kumagai and Oba) uses a static permittivity of 7.4 to 10.1 by axis. Of two sites it is on the one that is lowest at a charge of +1, by 1.53 eV in PBEsol. Its other charges were started only there, and on another site its levels may differ.", "VASP then ran HSE06 on three of the defect's structures and on the perfect cell, with the atoms held. Those are the states that were stable in r²SCAN or might become so, and the hybrid hasn't tested any other charge. The valence-band top is the perfect cell's highest level, moved by r²SCAN's step from its k-point to the true top, and the gap of 2.1 eV is HSE06's by our DFT code.", "A carrier is widely spread in the hybrid. In so small a cell its exchange with itself and the size correction then make its level too deep, so that isn't settled.", "A charge of −1 isn't counted, since its last carriers may belong to the host, and stay near the defect only in so small a cell. But it may be a real state of the defect.", "As the Fermi level rises through the gap, the defect's charge seems to go from +1 to 0, then −1. (+1/0) isn't settled, and came out 1.72 eV above the valence-band top and 0.38 eV below the conduction-band bottom. (0/−1) isn't settled, and came out 1.99 eV above the valence-band top and 0.12 eV below the conduction-band bottom.", "Counting from the valence-band top, the study from r²SCAN's energies, in the same gap, has (+1/0) at 1.77 eV.", "At a charge of +1, it has 6 B at 1.64 to 1.77 Å, where B had 6 B at 1.67 to 1.80 Å. At a charge of 0, with one unpaired electron and 31% of the atoms' spin on six B and one C, it has 6 B at 1.64 to 1.84 Å, where B had 6 B at 1.67 to 1.80 Å. At a charge of −1, it has 5 B at 1.61 to 1.75 Å, where B had 6 B at 1.67 to 1.80 Å.", "At a charge of 0 a carrier has a wide orbital, which in so small a cell gains up to 0.19 eV too much by exchange with itself, so it may be bound that much less.", "The remaining notes are on the crystal's structure and ground state.", "Learned potentials relaxed some other structures of this formula and put them higher, and DFT didn't calculate them, so one may still be lower."]}, "run_times": {"this_property": ["Our DFT code, r²SCAN single point (12 atoms, 5×5×5 k-mesh): 3 s on 4 vCPUs (AMD EPYC).", "Our DFT code, HSE06 single point with band energies (12 atoms, 5×5×5 k-mesh, bands at 5 k-points): 15 s on 16 vCPUs (AMD EPYC).", "Our DFT code, r²SCAN single point with band energies (12 atoms, 6×6×6 k-mesh, bands at 4 k-points): 8 s on 4 vCPUs (Intel Xeon).", "Our DFT code, r²SCAN DFPT Γ-point phonons, permittivity and Born charges with their ground state (12 atoms, 6×6×6 k-mesh, 6×6×6 k-mesh for the density and further k-points of its own for the field's response): 7 s on 16 vCPUs (AMD EPYC).", "pydefect, finite-size charge corrections, 11 runs: 2 s each on 4 vCPUs, summing to 22 s.", "Its runs, timed or not, include those on the perfect crystal, and the semilocal search for the defect's structures."]}}